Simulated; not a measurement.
{"formula": "Co2Ni4Zn", "space_group": "C2/m", "property": "magnetic ground state among collinear orders", "method": {"name": "r²SCAN", "program": "dft", "known_error": "On metals of V to Ni other than oxides and halides in our tests, it told rightly whether a magnet has a net moment or is an antiferromagnet in 82 of 96, made strong magnets' net moments 14% too large on average, and gave moments to 13 of 22 that have no magnetic order. Its competing phases and elements may have used any of our builds. Put on one zero, their energies agreed within 0.13 meV per atom in nine of ten, but about one magnetic run in fifty ended in another state."}, "notes": ["The moments are spins alone, and a site's is that within a sphere whose radius is about 0.4 of its atom's shortest bond.", "A label such as Ni1 counts that element's sites, in the structure's order.", "Moments that are too large can reverse the polarisation's sign, as they do in iron.", "r²SCAN puts the magnetic metals Cr, Fe and Co too low in energy beside many of their compounds, so one that has been made can seem unstable, most of all where that element is among its competing phases.", "In our tests r²SCAN made most magnetic metals' net moments too large, a few by over half. A weak moment can be several times too large, and even a large one may not be real."], "caution": "Some of these results are doubtful; see the notes after them.", "structure": {"cell": {"a": 7.769, "b": 3.526, "c": 5.633, "beta": 99.34}, "sites": [["Co", "4i", 0.1478, 0, 0.4379], ["Ni", "4i", 0.2864, 0, 0.8532], ["Ni", "4i", 0.427, 0, 0.2905], ["Zn", "2a", 0, 0, 0]], "relaxed_in": "r²SCAN", "starting_structure": "a calculated one from the Alexandria database"}, "values": {"magnetic_order": "ferromagnetic", "kind_of_order_is_decided_in_this_method": true, "net_moment_μB_per_formula_unit": 5.81, "magnetisation_T": 0.89, "site_moments_μB": {"Co": 1.95, "Ni1": 0.56, "Ni2": 0.66, "Zn": -0.04}, "spin_polarisation_at_fermi_level_percent": -61, "list_of_orders": [{"order": "parallel spins", "energy_meV_per_magnetic_atom": 0}, {"order": "spins opposed in none of the Co–Co pairs at 2.40 Å, none at 2.51 Å and half at 5.09 Å", "energy_meV_per_magnetic_atom": 8.9}, {"order": "spins opposed in none of the Co–Co pairs at 2.40 Å, none at 2.51 Å and all at 5.09 Å", "energy_meV_per_magnetic_atom": 19.8}, {"order": "spins opposed in none of the Co–Co pairs at 2.40 Å, all at 2.51 Å and all at 5.09 Å", "energy_meV_per_magnetic_atom": 68}, {"order": "spins opposed in all of the Co–Co pairs at 2.40 Å, none at 2.51 Å and none at 5.09 Å", "energy_meV_per_magnetic_atom": 105}]}, "ground_state": {"method": "r²SCAN", "program": "dft", "energy_above_hull_meV_per_atom": 55}, "notes_on_the_results": {"notes": ["By their coarse meshes of k-points, the list's energies can be several meV off.", "The polarisation is averaged over about 0.1 eV, and is negative since it favours the minority spin.", "This is the lowest state found from 15 collinear starts. The list's distances and energies, per Co or Ni atom, are from rougher runs with fewer k-points, on the structure relaxed from parallel spins. With the two compared states relaxed and with the full k-points, the best other state of short period (spins opposed in none of the pairs at 2.40 Å, none at 2.51 Å and all at 5.09 Å) lies 19.0 meV per Co or Ni atom higher. An order that turns over less often, as with two layers up and two down, or unevenly, as with one spin in four, lies closer to parallel spins, at +8.1 meV per Co or Ni atom with the full k-points, but isn't counted as the best other state. The list leaves out further states, from +76 up."]}}